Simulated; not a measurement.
{"formula": "Sr2IrNbO6", "space_group": "C2/m", "property": "dielectric response", "method": {"name": "r²SCAN perturbation theory, at 0 K", "program": "dft"}, "notes": ["The indices and the reflectance, at normal incidence, hold well below the gap and above the vibrations, and the polarisability is by Clausius and Mossotti's relation. A single permittivity is a mean over directions, and the single index and the reflectance follow from the mean electronic permittivity. The principal indices are listed lowest first, and the birefringence is their spread.", "Tensors have x along a and y in the plane of a and b, and a Born tensor is that of the atom at its site's listed position, with a row for each direction of the field. An element's sites are numbered in the structure's order.", "The listed frequencies are harmonic, at Γ and transverse, with each degenerate set given once. Stability away from Γ wasn't calculated.", "The values leave out spin–orbit coupling.", "The remaining notes are on the crystal's structure and ground state.", "In our tests on compounds of Rh, Ir, Pd, Pt or Au with oxygen or a halogen, the gap in r²SCAN was typically 30 to 50% narrower than HSE06's, which may itself be too wide.", "With spin–orbit coupling a gap in r²SCAN is usually too narrow, so it needn't be nearer the real one than the gap without."], "caution": "Some of these results are doubtful; see the notes after them.", "structure": {"cell": {"a": 9.752, "b": 5.603, "c": 5.676, "beta": 125.58}, "sites": [["Sr", "4i", 0.2512, 0, 0.7482], ["Ir", "2a", 0, 0, 0], ["Nb", "2d", 0, 0.5, 0.5], ["O", "4i", 0.2538, 0, 0.1992], ["O", "8j", 0.0286, 0.2524, 0.2833]], "relaxed_in": "r²SCAN", "starting_structure": "a calculated one, made by putting other elements into a structure from the Materials Project or the Crystallography Open Database and relaxing it with the learned potential PET-OMat"}, "values": {"static_permittivity": 22.1, "electronic_permittivity": 6.61, "ionic_permittivity": 15.5, "refractive_index": 2.57, "principal_refractive_indices": [2.566, 2.566, 2.581], "birefringence": 0.016, "reflectance_below_the_gap": 0.194, "electronic_polarisability_Å3_per_formula_unit": 19.6, "static_permittivity_tensor": [[22.4, 0, 1.0], [0, 23.6, 0], [1.0, 0, 20.3]], "electronic_permittivity_tensor": [[6.61, 0, -0.04], [0, 6.58, 0], [-0.04, 0, 6.64]], "born_charges_e": [{"site": "Sr", "mean": 2.63, "tensor": [[2.62, 0, -0.01], [0, 2.64, 0], [-0.07, 0, 2.64]]}, {"site": "Ir", "mean": 1.66, "tensor": [[1.74, 0, 0.5], [0, 1.53, 0], [-0.49, 0, 1.72]]}, {"site": "Nb", "mean": 8.75, "tensor": [[8.82, 0, 1.01], [0, 8.71, 0], [-1.13, 0, 8.72]]}, {"site": "O1", "mean": -2.62, "tensor": [[-3.45, 0, -2.03], [0, -1.4, 0], [-1.32, 0, -3.02]]}, {"site": "O2", "mean": -2.61, "tensor": [[-2.23, 1.0, 0.64], [1.31, -3.18, -1.2], [1.1, -1.38, -2.42]]}], "infrared_active_frequencies_cm-1": [119, 124, 142, 264, 270, 273, 283, 286, 321, 351, 353, 360, 588, 589, 602], "permittivity_that_each_adds": [3.0, 2.52, 1.65, 0.19, 0.27, 0.29, 0.29, 0.08, 0.8, 0.83, 0.99, 1.47, 1.1, 1.04, 0.97], "other_optical_frequencies_cm-1": [49, 75, 129, 132, 138, 187, 370, 385, 388, 740, 743, 812], "highest_polar_longitudinal_frequency_cm-1": 757}, "ground_state": {"method": "r²SCAN", "program": "dft", "energy_above_hull_meV_per_atom": 4, "magnetic_order": "none"}, "notes_on_the_results": {"notes": ["The k-mesh may be coarse for the vibrations. It wasn't refined further, since a small error in their forces would change the static permittivity by under 4%.", "Of the 15.5 that the ions add to the mean permittivity, 3.00 comes from the vibration at 119 cm⁻¹ (kinetic energy 67% Sr and 21% Ir), 2.52 from that at 124 cm⁻¹ (67% Sr and 21% Ir) and 1.65 from that at 142 cm⁻¹ (67% Sr and 24% Ir). The polar vibrations' mean frequency, weighted by what each adds and taken over inverse squares, is 174 cm⁻¹.", "The lowest optical vibration's kinetic energy is 100% O, and the highest one's 100% O.", "The structure's symmetry forbids piezoelectricity."], "on_the_method": {"known_error": "In our tests against measurements, in r²SCAN, electronic permittivities over 5, in transition metals' compounds, were typically 16% too high (12 crystals), and static ones from 20 to 40 were 16% off (20, mostly measured at room temperature)."}}, "run_times": {"this_property": ["r²SCAN DFPT Γ-point phonons, permittivity and Born charges with their ground state (10 atoms, 5×5×5 k-mesh, further k-points of its own for the field's response): 45 s on 16 vCPUs (AMD EPYC)."]}}